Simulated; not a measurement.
{"formula": "GaPoBr", "space_group": "P2_1/c", "property": "point defect", "of": {"defect": "Br on Po's site"}, "method": {"name": "HSE06 supercell at one k-point, with the atoms held where r²SCAN+rVV10 left them after a search in PBEsol, and corrected for its size", "program": "VASP 6.6.1, with our DFT code for the band gap and the permittivities, and pydefect 0.10.1 for the correction", "known_error": "This sort of defect wasn't checked systematically, but donors' levels deeper than 0.1 eV were 0.3 eV from measured ones on average, and anion vacancies' 0.5 eV."}, "notes": ["Charges from +1 to −1 were calculated, in a supercell of 48 atoms whose images lie 11.0 Å apart. There, at one mean-value k-point, away from Γ, VASP relaxed twelve defect structures with PBEsol, and then, with r²SCAN+rVV10, the best at each charge that the defect held. A relaxation stops, often at its first step in the second functional, once it is predicted to gain under 4 meV more in the first or 8 meV in the second, and that gain is counted. One that runs out of steps may have up to 50 meV left. The size correction (after Kumagai and Oba) uses a static permittivity of 6.0 to 12.3 by axis.", "Only the nearest neighbours are listed, so longer bonds may be left out.", "The remaining notes are on the crystal's structure and ground state.", "Nearly all the compounds of Po from which the hull is built are copies of like elements' compounds, so a missing competing phase is likelier than usual.", "Without spin–orbit coupling, the gap in r²SCAN+rVV10 of a compound of Pb, Bi or Po can be far wider than the real one, as it is in PbTe and Bi₂Te₃.", "With spin–orbit coupling a gap in r²SCAN+rVV10 is usually too narrow, so it needn't be nearer the real one than the gap without."], "caution": "Some of these results are doubtful; see the notes after them.", "values": {"host_band_gap_eV": 2.19, "stable_charges": [1, -1], "further_charges_may_be_stable": true, "transition_levels": [{"charges": "+1/-1", "above_valence_band_eV": 1.56, "below_conduction_band_eV": 0.64}]}, "structure": {"cell": {"a": 7.424, "b": 7.317, "c": 8.154, "beta": 117.71}, "sites": [["Ga", "4e", 0.0341, 0.1999, 0.3983], ["Po", "4e", 0.2063, 0.6379, 0.9322], ["Br", "4e", 0.3195, 0.1153, 0.0833]], "relaxed_in": "r²SCAN+rVV10", "starting_structure": "a guess, made by putting other elements into another crystal's structure, with its cell estimated from like compounds, by learned potentials and a fit to DFT's volumes"}, "ground_state": {"method": "r²SCAN+rVV10", "program": "our DFT code", "energy_above_hull_meV_per_atom": 20, "magnetic_order": "none"}, "notes_on_the_results": {"notes": ["VASP then ran HSE06 on four of the defect's structures and on the perfect cell, with the atoms held. Those are the states that were stable in r²SCAN or might become so, and the hybrid hasn't tested any other charge. The valence-band top is the perfect cell's highest level, moved by r²SCAN's step from its k-point to the true top, and the gap of 2.2 eV is HSE06's by our DFT code. These values leave out spin–orbit coupling, which narrows the ground state's gap by 0.56 eV.", "As the Fermi level rises through the gap, the defect's charge goes from +1 to −1. (+1/−1) lies 1.56 eV above the valence-band top and 0.64 eV below the conduction-band bottom. It takes more than one electron at once, but there the charge 0 lies 0.03 eV higher, so near that a negative U isn't shown.", "Counting from the valence-band top, the study from r²SCAN+rVV10's energies, in the same gap, has (+1/0) at 1.30 eV; (0/−1) unsettled at 1.73 eV. That study's energy at a charge of 0 isn't plain r²SCAN's, whose self-interaction tends to spread a carrier. The trapped electron's energy is taken from its orbital, as calculated in the same structure without that carrier. Not all of that study's levels are settled.", "At a charge of +1, it has 3 Ga at 2.61 to 2.74 Å, where Po had 3 Ga at 2.72 to 2.76 Å, and lies 0.6 Å off the site. At a charge of −1, it has 2 Ga at 2.45 to 2.63 Å, where Po had 3 Ga at 2.72 to 2.76 Å (of which 1 Ga is now 3.17 Å away), and lies 0.9 Å off the site, and one Ga atom has moved 1.1 Å off its site.", "With self-interaction taken out, the study in r²SCAN traps an electron 0.90 eV from the conduction-band bottom, at a charge of 0. Methods can differ by half an eV or more on such a carrier, even on one structure.", "The remaining notes are on the crystal's structure and ground state.", "The crystal lies 20 meV per atom above another structure of this formula, one built by analogy with a form of GaTeCl, in space group Pnnm."]}, "run_times": {"this_property": ["Our DFT code, r²SCAN single point (12 atoms, 30 k-points): 18 s on 4 vCPUs (Intel Xeon).", "Our DFT code, r²SCAN single point (12 atoms, 5×5×5 k-mesh): 14 s on 16 vCPUs (Intel Xeon).", "Our DFT code, r²SCAN single point with band energies (12 atoms, 30 k-points, bands at 85 k-points): 25 s on 16 vCPUs (Intel Xeon).", "Our DFT code, r²SCAN single point with band energies, 3 runs (12 atoms): from 23 s (30 k-points, bands at 10 k-points) to 44 s (48 k-points, bands at 4 k-points) on 4 vCPUs (Intel Xeon), summing to 1.7 min.", "Our DFT code, HSE06 single point with band energies (12 atoms, 30 k-points, bands at 2 k-points): 3.3 min on 16 vCPUs (Intel Xeon).", "Our DFT code, r²SCAN DFPT Γ-point phonons, permittivity and Born charges with their ground state (12 atoms, 36 k-points, 360-point k-mesh for the field's response in a reduced basis): 26 min on 16 vCPUs (Intel Xeon).", "pydefect, finite-size charge corrections, 20 runs: 2 to 4 s each on 4 vCPUs, summing to 49 s.", "Its runs, timed or not, include those on the perfect crystal, and the semilocal search for the defect's structures."]}}